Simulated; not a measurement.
{"formula": "Sr2Ag4Sn3Ge", "space_group": "P-4m2", "property": "relaxed structure and formation energy", "method": {"name": "r²SCAN", "program": "dft", "known_error": "On alloys and other crystals with few anions or none in our tests, it missed measured formation enthalpies by 0.05 eV per atom and volumes by 1.5% on average. Its competing phases and elements may have used any of our builds. Put on one zero, their energies agreed within 0.13 meV per atom in nine of ten, but about one magnetic run in fifty ended in another state."}, "notes": ["A learned potential took the relaxation's first steps, and DFT finished it. No distortion of lower symmetry was looked for, except any that an order of spins or orbitals brings, so the crystal may be unstable against one.", "The values with spin–orbit coupling rest on a further run, with no atom moved. All the others leave it out.", "The hull is built from a list of measured and predicted phases of these elements, in the same method. Most of those were relaxed by a learned potential and then loosely by DFT, which in a few left the potential's cell as it was.", "In our tests the cohesive energies of 22 transition metals missed by 0.4 eV per atom on average, and a compound carries its elements' errors in proportion.", "The states at the Fermi level are averaged over about 0.1 eV.", "A label such as Ag1 counts that element's sites, in the structure's order.", "The formation energy is relative to fcc Sr (ferromagnetic in r²SCAN, unlike the real metal; the moments lower that metal by about 8 meV per Sr atom), fcc Ag, grey Sn and diamond Ge.", "Our list of phases has no other structure of this formula, so none was compared.", "r²SCAN puts grey tin, the reference for Sn, about 0.1 eV per atom too far below white tin, the metal (against the real difference in Mehl et al., arXiv:2010.07168). So a metal's formation energy can be about 0.1 eV too high for each Sn atom, as our fit to measured intermetallics also finds, with a wide scatter. That changes its energy above the hull only where elemental Sn is a competing phase."], "values": {"formation_energy_eV_per_atom": -0.321, "energy_above_hull_meV_per_atom": 55, "cohesive_energy_eV_per_atom": 3.19, "band_gap_eV": 0.0, "states_at_fermi_level_per_eV_per_atom": 0.4, "unenhanced_sommerfeld_coefficient_mJ_per_K2_per_mol_of_atoms": 0.94, "density_g_per_cm3": 6.96, "volume_Å3_per_atom": 24.69, "magnetic_order": "none", "formation_energy_with_spin_orbit_eV_per_atom": -0.322, "band_gap_with_spin_orbit_eV": 0.0, "states_at_fermi_level_with_spin_orbit_per_eV_per_atom": 0.4, "dimensions_of_bonding": 3, "is_polar": false, "nearest_neighbours_Å": {"Ag–Sn": 2.71, "Ag–Ge": 2.76, "Sr–Sn": 3.54}, "neighbours": {"Sr": "6 Sn (4 at 3.54 and 2 at 3.68 Å), 8 Ag (4 at 3.55 and 4 at 3.70 Å) and 2 Ge at 3.68 Å", "Ag1 and Ag2": "4 Sn at 2.78 Å, 4 Ag at 3.27 Å and 4 Sr at 3.70 Å", "Ag3": "3 Sn (1 at 2.71 and 2 at 2.76 Å), 2 Ge at 2.76 Å and 4 Sr at 3.55 Å", "Sn1": "4 Ag at 2.76 Å, 4 Ge at 3.27 Å and 4 Sr at 3.68 Å [distorted cuboctahedron]", "Sn2": "5 Ag (1 at 2.71 and 4 at 2.78 Å) and 4 Sr at 3.54 Å", "Ge": "4 Ag at 2.76 Å, 4 Sn at 3.27 Å and 4 Sr at 3.68 Å [distorted cuboctahedron]"}, "lowest_mixture_of_other_formulas": [{"formula": "SrAg2Sn2", "space_group": "I4/mmm", "share_of_atoms": 0.75, "formation_energy_eV_per_atom": -0.381, "structure_is_from": "the Materials Project"}, {"formula": "SrAg2Ge2", "space_group": "I4/mmm", "share_of_atoms": 0.25, "formation_energy_eV_per_atom": -0.362, "structure_is_from": "the Materials Project"}], "energy_above_that_mixture_meV_per_atom": 55}, "structure": {"cell": {"a": 4.632, "c": 11.511}, "sites": [["Sr", "2g", 0, 0.5, 0.251], ["Ag", "1a", 0, 0, 0], ["Ag", "1b", 0.5, 0.5, 0], ["Ag", "2g", 0, 0.5, 0.6309], ["Sn", "1c", 0.5, 0.5, 0.5], ["Sn", "2g", 0, 0.5, 0.8663], ["Ge", "1d", 0, 0, 0.5]], "relaxed_in": "r²SCAN", "before_relaxation": {"source": "a calculated one from the Alexandria database", "space_group": "P-4m2", "cell": {"a": 4.642, "c": 11.741}, "sites": [["Sr", "2g", 0, 0.5, 0.2505], ["Ag", "1a", 0, 0, 0], ["Ag", "1b", 0.5, 0.5, 0], ["Ag", "2g", 0, 0.5, 0.6321], ["Sn", "1c", 0.5, 0.5, 0.5], ["Sn", "2g", 0, 0.5, 0.8646], ["Ge", "1d", 0, 0, 0.5]]}}, "notes_on_the_results": {"notes": ["No lower state came from starting with parallel or opposed spins."]}, "run_times": {"relaxation_and_ground_state": ["The learned potential PET-MAD, first guess at the structure, which DFT may not use (10 atoms): 11 s on 4 vCPUs (AMD EPYC).", "r²SCAN single point, 10 runs: from 12 s (10 atoms, 128 k-points, light settings) to 49 s (20 atoms, 64 k-points, spin-polarised, light settings) on 4 vCPUs (AMD EPYC), summing to 4.2 min.", "r²SCAN single point (20 atoms, 64 k-points, spin-polarised, light settings): 33 s on 16 vCPUs (AMD EPYC).", "r²SCAN relaxation (10 atoms, 144 k-points, 5 steps): 30 s on 4 vCPUs (AMD EPYC).", "r²SCAN single point with band energies (10 atoms, 196 k-points, bands at 101 k-points): 18 s on 16 vCPUs (AMD EPYC).", "r²SCAN single point with density of states (10 atoms, 147 k-points, 1,176-point k-mesh for the density of states): 19 s on 16 vCPUs (AMD EPYC).", "r²SCAN+SOC single point with density of states (10 atoms, 147 k-points, 1,176-point k-mesh for the density of states): 53 s on 16 vCPUs (AMD EPYC).", "Together these used 52 vCPU-minutes."]}}